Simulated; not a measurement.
{"molecule": "IrF4", "what": "How iridium tetrafluoride ionises, takes up an electron and breaks into ions, in the gas", "formula": "F4Ir", "about": "Each species is calculated as one molecule in vacuum, in its lowest form found. Molecules are chosen to fill series, and some have never been made.", "series": ["The ions of MF4, in the gas", "The ions of IrF3X, in the gas", "The ions of IrX4, in the gas", "The ions of IrH₄₋ₙFₙ, in the gas", "The ions of IrFₙ, in the gas", "The ions of IrF₄₋ₙClₙ, in the gas", "Ions by the loss of F from MF4, in the gas", "Ions by the loss of F from IrF3X, in the gas", "Ions by the loss of X from IrF3X, in the gas", "Ions by the loss of X from IrX4, in the gas", "Ions by the loss of F from IrH₄₋ₙFₙ, in the gas", "Ions by the loss of F from IrFₙ, in the gas", "Ions by the loss of F from IrF₄₋ₙClₙ, in the gas"], "method": {"program": "PySCF 2.15.1, with density fitting. Our own code converges most of its orbitals, by direct minimisation, moves the atoms, and does some of its sums in a faster order.", "structures": "Relaxed in ωB97X-D3(BJ) and def2-TZVP (def2-SVP on C and H past 12 atoms), with core potentials beyond Kr, and with diffuse s and p functions for an anion. Differences of its forces gave the harmonic vibrations. Hirshfeld's charges and spins rest on spherical, spin-restricted Hartree–Fock atoms in their ground configurations, with fractional fillings.", "search": "A neutral's shapes, conformers and spins were searched with the learned potential OrbMol-v2, and then with DFT. Each ion was relaxed in its likely spins, first in def2-SVP, from the neutral's structure, from forms that the potential proposed and, with up to 8 atoms, from stretched and bent ones. It's the lowest form that any start reached, even if its bonds changed. Other isomers weren't searched for, and may lie lower.", "energies": "Differences of single points on those structures, with all electrons and scalar relativity (X2C), in x2c-TZVPPall with diffuse s, p and d functions (on H, x2c-TZVPall with a diffuse s). Each electronic state is the lowest found in ωB97X-D3(BJ), and the other methods start from it. Open shells are unrestricted, and so is a singlet where that was found to lower it. The main method is ωB97M-V, whose VV10 term is added after convergence, and B2GP-PLYP is a double hybrid. Each species has the spin that is lowest in ωB97M-V, unless all three other functionals put another lower. PBE0, and r²SCAN more so, tend to spread a hole or an extra electron too widely, which makes such ions too stable. An anion counts only if it holds its electron, in ωB97M-V and at its own structure, since the energy of one that doesn't depends on the basis.", "CCSD(T)": "On BHandHLYP's determinant of the same state, in x2c-QZVPPall with diffuse s to f functions (on H, x2c-TZVPPall with diffuse s and p). The empty orbitals are cut to the natural ones with fillings over about 10⁻⁴, and MP2 adds the rest. The valence is correlated, with the outer core of groups 1 to 12 and the filled d shell of groups 13 and 14. It isn't extrapolated to a complete basis.", "shared_terms": "Every method's value includes the same spin–orbit shift, from two-component X2C with Boettger's screening, in a split-valence basis, with 30% exact and 70% non-collinear Slater exchange, whose spin part is scaled where a transition metal's spin would otherwise change. In tests that scaling itself lowered a state by up to 0.14 eV (2% of an ionisation energy), and which states had it isn't recorded. The shift can also miss much of a degenerate level's lowering, which matters most in small radicals of heavy metals. Adiabatic values and thresholds are for 0 K, with the same unscaled zero-point energies. Vertical ones have none. An affinity is positive where the anion lies below the neutral.", "neutrals_whose_search_was_refined_in_PBE0-D3(BJ)_in_dft": ["IrF4", "IrF3"]}, "checks_against_measurements": ["On 24 measured vertical ionisation energies of transition metals' compounds (d⁰ and d¹⁰ halides and oxides, metallocenes and two carbonyls), ωB97M-V is off by a mean of 0.22 eV (2.3%), which passes the limit of 5% that was set beforehand, as do its trends. It had no case like this one, so this counts as unchecked.", "On 23 measured adiabatic ionisation energies of transition metals' compounds (small oxides, carbonyls, Cp compounds and three monofluorides), ωB97M-V is off by a mean of 0.22 eV (2.9%), which passes the limit of 5% that was set beforehand, as do its trends. It had no case like this one, so this counts as unchecked.", "On 36 measured adiabatic electron affinities of transition metals' compounds (mostly oxides and carbonyls, with only two halides), ωB97M-V is off by a mean of 0.20 eV (9.8%), which passes the limit of 12% that was set beforehand, as do its trends. It had no case like this one, so this counts as unchecked.", "On 14 measured vertical detachment energies (two thirds of them of metal halides' closed-shell anions), ωB97M-V is off by a mean of 0.13 eV (2.7%), but that is too few to judge. It gave no value for 1 more. Its mean signed error is -2.0%, and its largest is 0.22 eV. Its differences between related molecules are 17% off, and 5 of the 5 that are clearly not zero have the right sign. The other methods' mean errors are PBE0-D3(BJ) 11.1% on 14, r²SCAN-D4 15.0% on 14, B2GP-PLYP-D3(BJ) 5.4% on 14, CCSD(T) 1.2% on 14.", "On 16 measured thresholds of dissociative ionisation (of halomethanes, three hydrides and three carbonyls), ωB97M-V is off by a mean of 0.25 eV (2.1%), which passes the limit of 3% that was set beforehand, as do its trends. It had no case like this one, so this counts as unchecked.", "Vertical affinities and the other thresholds have no check of their own."], "check_of_the_search": "120 of these molecules, of up to 25 atoms, were drawn at random and calculated again from other starts, with twice the search. Of 63 main-group ones, 59 kept their ionisation energies and adiabatic affinity within 0.05 eV (about 0.5% of an ionisation energy), and in 1 a value changed by over 0.2 eV or only one search found the ion. Of 57 with a transition metal, 54 kept their ionisation energies and adiabatic affinity within 0.05 eV (about 0.5% of an ionisation energy), and in none a value changed by over 0.2 eV or only one search found the ion.", "check_in_a_second_code": "Psi4 1.11 repeated ωB97M-V's single points for 56 small molecules drawn at random, from its own first guess and with no search for the electronic state. Of 99 adiabatic ionisation energies and affinities, 88 agree within 0.02 eV (about 0.2% of an ionisation energy, or 1% of an affinity), and 9 differ by over 0.1 eV. In 8 of those Psi4's total energies are the higher, as they would be if it stopped in a higher state. The median difference is 0.3 meV. ", "doubts": ["Some of these results are doubtful; see the notes after them."], "ionisation": {"vertical_ionisation_energy": {"eV": {"ωB97M-V": 12.65, "PBE0-D3(BJ)": 12.33, "r²SCAN-D4": 12.05, "B2GP-PLYP-D3(BJ)": 12.35, "CCSD(T)": 12.54}, "agreement": "They agree on its sign, and span 0.60 eV (5% of ωB97M-V's).", "of_which_eV": {"spin–orbit": -0.09}}, "adiabatic_ionisation_energy": {"eV": {"ωB97M-V": 12.26, "PBE0-D3(BJ)": 12.02, "r²SCAN-D4": 11.61, "B2GP-PLYP-D3(BJ)": 11.9, "CCSD(T)": 12.15}, "agreement": "They agree on its sign, and span 0.65 eV (5% of ωB97M-V's).", "of_which_eV": {"zero-point": 0.02, "spin–orbit": -0.25}}, "the_ion's_relaxation_from_the_neutral's_structure_in_ωB97M-V_eV": -0.24, "the_orbital_that_is_emptied_in_ωB97M-V": {"percent_on": {"Ir 5d": 73, "Ir 6s": 20, "F 2p": 6}, "rms_radius_Å": 1.2, "without_that_electron_it_is_a": "quintet"}}, "attachment": {"vertical_electron_affinity": {"eV": {"ωB97M-V": 3.96, "PBE0-D3(BJ)": 3.78, "r²SCAN-D4": 3.47, "B2GP-PLYP-D3(BJ)": 3.9, "CCSD(T)": 3.96}, "agreement": "They agree on its sign, and span 0.49 eV (12% of ωB97M-V's).", "of_which_eV": {"spin–orbit": 0.21}}, "adiabatic_electron_affinity": {"eV": {"ωB97M-V": 4.32, "PBE0-D3(BJ)": 4.08, "r²SCAN-D4": 3.83, "B2GP-PLYP-D3(BJ)": 4.22, "CCSD(T)": 4.31}, "agreement": "They agree on its sign, and span 0.49 eV (11% of ωB97M-V's).", "of_which_eV": {"zero-point": 0.05, "spin–orbit": 0.23}}, "anion's_vertical_detachment_energy": {"eV": {"ωB97M-V": 4.64, "PBE0-D3(BJ)": 4.43, "r²SCAN-D4": 4.08, "B2GP-PLYP-D3(BJ)": 4.53, "CCSD(T)": 4.6}, "agreement": "They agree on its sign, and span 0.56 eV (12% of ωB97M-V's).", "of_which_eV": {"spin–orbit": 0.22}}, "the_ion's_relaxation_from_the_neutral's_structure_in_ωB97M-V_eV": -0.28, "the_extra_electron's_orbital_in_the_relaxed_anion_in_ωB97M-V": {"percent_on": {"Ir 5d": 76, "F 2p": 24}, "rms_radius_Å": 1.3, "without_that_electron_it_is_a": "quartet"}}, "breaking": {"a_threshold_is": "The least energy that an electron has to bring, for two parts at rest in their lowest forms. An ion can appear later than that, since no barrier or rate of breaking is calculated, and attachment happens only at the molecule's resonances, which aren't calculated either. A negative threshold means that the step gives out energy. To break a bond into neutrals or an ion pair, an electron usually has to excite the molecule first, which can take several eV more than the energy given. Only the breaks that are listed were calculated, and another, such as one within a ligand or the loss of H2 or HX, may need less.", "breaks": [{"parts": [{"species": "IrF3", "name": "iridium trifluoride", "spins": {"IrF3": "triplet", "IrF3⁺": "doublet", "IrF3⁻": "quartet"}, "in_ωB97M-V_eV": {"adiabatic ionisation energy": 10.84, "adiabatic electron affinity": 2.95}}, {"species": "F", "name": "fluorine atom", "spins": {"F": "doublet", "F⁺": "triplet", "F⁻": "singlet"}, "in_ωB97M-V_eV": {"adiabatic ionisation energy": 17.43, "adiabatic electron affinity": 3.34}}], "thresholds": [{"bond dissociation energy at 0 K": "IrF4 → IrF3 + F", "eV": {"ωB97M-V": 3.76, "PBE0-D3(BJ)": 3.86, "r²SCAN-D4": 4.29, "B2GP-PLYP-D3(BJ)": 3.8, "CCSD(T)": 3.8}, "agreement": "They agree on its sign, and span 0.53 eV (14% of ωB97M-V's).", "of_which_eV": {"zero-point": -0.08, "spin–orbit": -0.16}}, {"dissociative ionisation": "e⁻ + IrF4 → IrF3⁺ + F + 2 e⁻", "eV": {"ωB97M-V": 14.6, "PBE0-D3(BJ)": 14.6, "r²SCAN-D4": 14.92, "B2GP-PLYP-D3(BJ)": 14.54, "CCSD(T)": 14.63}, "agreement": "They agree on its sign, and span 0.38 eV (3% of ωB97M-V's).", "of_which_eV": {"zero-point": -0.06, "spin–orbit": -0.4}, "dissociation_energy_of_IrF4⁺_into_these_in_ωB97M-V_eV": 2.34}, {"dissociative ionisation": "e⁻ + IrF4 → IrF3 + F⁺ + 2 e⁻", "eV": {"ωB97M-V": 21.19, "PBE0-D3(BJ)": 21.29, "r²SCAN-D4": 21.81, "B2GP-PLYP-D3(BJ)": 21.17, "CCSD(T)": 21.13}, "agreement": "They agree on its sign, and span 0.68 eV (3% of ωB97M-V's).", "of_which_eV": {"zero-point": -0.08, "spin–orbit": -0.16}, "dissociation_energy_of_IrF4⁺_into_these_in_ωB97M-V_eV": 8.93}, {"dissociative attachment": "e⁻ + IrF4 → IrF3⁻ + F", "eV": {"ωB97M-V": 0.82, "PBE0-D3(BJ)": 1.03, "r²SCAN-D4": 1.51, "B2GP-PLYP-D3(BJ)": 0.85, "CCSD(T)": 0.79}, "agreement": "They agree on its sign, and span 0.72 eV (88% of ωB97M-V's).", "of_which_eV": {"zero-point": -0.12, "spin–orbit": -0.1}, "dissociation_energy_of_IrF4⁻_into_these_in_ωB97M-V_eV": 5.13}, {"dissociative attachment": "e⁻ + IrF4 → IrF3 + F⁻", "eV": {"ωB97M-V": 0.43, "PBE0-D3(BJ)": 0.64, "r²SCAN-D4": 1.0, "B2GP-PLYP-D3(BJ)": 0.45, "CCSD(T)": 0.46}, "agreement": "They agree on its sign, and span 0.57 eV (133% of ωB97M-V's).", "of_which_eV": {"zero-point": -0.08, "spin–orbit": -0.15}, "dissociation_energy_of_IrF4⁻_into_these_in_ωB97M-V_eV": 4.74}, {"ion pair": "e⁻ + IrF4 → IrF3⁺ + F⁻ + e⁻", "eV": {"ωB97M-V": 11.27, "PBE0-D3(BJ)": 11.38, "r²SCAN-D4": 11.63, "B2GP-PLYP-D3(BJ)": 11.19, "CCSD(T)": 11.28}, "agreement": "They agree on its sign, and span 0.44 eV (4% of ωB97M-V's).", "of_which_eV": {"zero-point": -0.06, "spin–orbit": -0.4}}]}], "notes": ["In ωB97M-V the lowest dissociative ionisation here is e⁻ + IrF4 → IrF3⁺ + F + 2 e⁻, at 14.60 eV. It's the lowest in the other methods too.", "In ωB97M-V the lowest dissociative attachment here is e⁻ + IrF4 → IrF3 + F⁻, at 0.43 eV. It's the lowest in the other methods too."]}, "structures": [{"species": "IrF4", "spin": "quartet", "⟨S²⟩_in_ωB97M-V": 3.76, "spins_relaxed": ["doublet", "quartet"], "in_ωB97X-D3(BJ)": {"parts": [{"part": "Ir", "count": 1, "Hirshfeld_charge_e": 0.69, "Hirshfeld_spin": 2.13}, {"part": "F", "count": 4, "distances_Å": {"Ir–F": 1.836}, "Hirshfeld_charge_e": -0.17, "Hirshfeld_spin": 0.22}], "angles_degrees": {"F–Ir–F": [90, 180]}, "zero_point_energy_eV": 0.246, "harmonic_wavenumbers_cm⁻¹": "125 202 250 253 275 672 730 731 735", "atoms_Å": "Ir 0.000 0.000 0.000; F -1.677 0.689 0.286; F 0.127 -0.431 1.780; F -0.127 0.430 -1.780; F 1.677 -0.690 -0.286"}}, {"species": "IrF4⁺", "spin": "triplet", "⟨S²⟩_in_ωB97M-V": 2.01, "spins_relaxed": ["singlet", "triplet", "quintet"], "electronic_energies_of_other_low_spins_over_this_one_eV": {"quintet": {"ωB97M-V": 0.11, "PBE0-D3(BJ)": 0.09, "r²SCAN-D4": 0.28, "B2GP-PLYP-D3(BJ)": 0.28}, "singlet": {"ωB97M-V": 0.14, "PBE0-D3(BJ)": 0.34, "r²SCAN-D4": 0.68, "B2GP-PLYP-D3(BJ)": 0.41}}, "starts_relaxed": {"by the learned potential": 51, "by DFT": 19}, "in_ωB97X-D3(BJ)": {"parts": [{"part": "Ir", "count": 1, "Hirshfeld_charge_e": 1.0, "Hirshfeld_spin": 1.35}, {"part": "F", "count": 4, "distances_Å": {"Ir–F": 1.777}, "Hirshfeld_charge_e": 0.0, "Hirshfeld_spin": 0.16}], "angles_degrees": {"F–Ir–F": [90, 180]}, "zero_point_energy_eV": 0.269, "harmonic_wavenumbers_cm⁻¹": "135 206 210 237 337 739 814 829 829", "atoms_Å": "Ir 0.000 0.000 0.000; F -1.618 0.685 0.271; F 0.117 -0.404 1.727; F -0.118 0.402 -1.727; F 1.617 -0.686 -0.271"}}, {"species": "IrF4⁻", "spin": "triplet", "⟨S²⟩_in_ωB97M-V": 2.01, "spins_relaxed": ["singlet", "triplet"], "electronic_energies_of_other_low_spins_over_this_one_eV": {"singlet": {"ωB97M-V": 0.37, "PBE0-D3(BJ)": 0.36, "r²SCAN-D4": 0.36, "B2GP-PLYP-D3(BJ)": 0.42, "note": "This is a mixture of spins (⟨S²⟩ is 1.00 in ωB97M-V), so the pure singlet's gap may differ much. It's probably about twice as large."}}, "starts_relaxed": {"by the learned potential": 38, "by DFT": 13}, "in_ωB97X-D3(BJ)": {"parts": [{"part": "Ir", "count": 1, "Hirshfeld_charge_e": 0.29, "Hirshfeld_spin": 1.6}, {"part": "F", "count": 4, "distances_Å": {"Ir–F": 1.908}, "Hirshfeld_charge_e": -0.32, "Hirshfeld_spin": 0.1}], "angles_degrees": {"F–Ir–F": [87, 93, 180]}, "zero_point_energy_eV": 0.198, "harmonic_wavenumbers_cm⁻¹": "169 216 225 244 246 260 595 608 625", "atoms_Å": "Ir 0.000 0.000 0.000; F -1.567 1.014 0.397; F -0.084 -0.668 1.783; F 0.081 0.665 -1.784; F 1.567 -1.014 -0.397"}}], "notes_on_the_results": {"doubts": ["CCSD(T) is unsure, since its triples move it by 0.69 eV for the adiabatic ionisation energy.", "The spin–orbit shift, which is only rough for a transition metal's ions, is 0.40 eV for e⁻ + IrF4 → IrF3⁺ + F + 2 e⁻ (and over 0.3 eV for 1 more threshold).", "The quintet of IrF4⁺ lies too close to its triplet to be sure of its spin.", "The singlet of IrF4⁺ lies too close to its triplet to be sure of its spin.", "The methods disagree on the spin of IrF3⁺: the quartet is lower in PBE0-D3(BJ) and r²SCAN-D4, by up to 0.18 eV. The relaxed IrF3⁺ is taken as the doublet in every method.", "The doublet of IrF3⁻ lies too close to its quartet to be sure of its spin."]}, "run_times": ["ωB97X-D3(BJ) relaxations of a neutral species, with its vibrations, and its single points in four functionals and with spin–orbit coupling, and its ions at that structure, its Hartree–Fock orbitals and its dipole in small fields, in PySCF, 3 runs (1 to 5 atoms): 14 to 1,140 s each on 4 vCPUs (AMD EPYC).", "CCSD(T) in a quadruple-zeta basis, in PySCF, 12 runs (4 to 5 atoms): 264 to 3,665 s each on 16 vCPUs (AMD EPYC, Intel Xeon).", "search over the ions' shapes, conformers and spins, with the learned potential OrbMol-v2, 2 runs (4 to 5 atoms): 24 to 41 s each on 4 vCPUs (AMD EPYC).", "ωB97X-D3(BJ) relaxations of a cation, with its vibrations, and its single points in four functionals and with spin–orbit coupling, in PySCF, 3 runs (1 to 5 atoms): 10 to 1,299 s each on 4 vCPUs (AMD EPYC).", "ωB97X-D3(BJ) relaxations of an anion, with its vibrations, and its single points in four functionals and with spin–orbit coupling, in PySCF, 3 runs (1 to 5 atoms): 13 to 1,185 s each on 4 vCPUs (AMD EPYC).", "CCSD(T) in a quadruple-zeta basis, in PySCF, 3 runs (1 atoms): 7 to 8 s each on 4 vCPUs (AMD EPYC)."]}